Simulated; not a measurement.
{"formula": "Pt3Si2", "space_group": "Cmcm", "property": "electric field gradients and quadrupole couplings", "method": {"name": "r²SCAN", "program": "dft", "known_error": "These runs use's own PAW data, which differ from the ground state's."}, "notes": ["The gradients are for atoms at rest. Vzz is the tensor's principal value of largest size. A site's number counts its element's sites in the structure's order.", "Spin–orbit coupling is left out, which can move the gradients at and beside Pt. In our tests it moved some heavy elements' by next to nothing, and Bi's in Bi₂Se₃ by over half."], "caution": "Some of these results are doubtful; see the notes after them.", "values": {"sites": {"Pt1": {"Vzz_1e21_V_per_m2": 24.0, "asymmetry": 0.22, "Vzz_axis": "along a"}, "Pt2": {"Vzz_1e21_V_per_m2": 16.6, "asymmetry": 0.12, "Vzz_axis": "along a"}, "Si1": {"Vzz_1e21_V_per_m2": -1.0, "asymmetry": 0.94}, "Si2": {"Vzz_1e21_V_per_m2": 2.4, "asymmetry": 0.93}}}, "structure": {"cell": {"a": 3.261, "b": 12.139, "c": 7.57}, "sites": [["Pt", "4c", 0, 0.4596, 0.25], ["Pt", "8f", 0, 0.3404, 0.5579], ["Si", "4a", 0, 0, 0], ["Si", "4c", 0, 0.2575, 0.25]], "relaxed_in": "r²SCAN", "starting_structure": "a calculated one from the Alexandria database"}, "ground_state": {"method": "r²SCAN", "program": "dft", "energy_above_hull_meV_per_atom": 71, "magnetic_order": "none"}, "notes_on_the_results": {"notes": ["By Löwdin's projections in the DFT code, Pt1's d orbitals hold 8.99 electrons, and dxy + dx²−y² − (dxz + dyz)/2 − dz² is −0.05, with z along the axis of Vzz; Pt2's d orbitals hold 8.99 electrons, and dxy + dx²−y² − (dxz + dyz)/2 − dz² is −0.02, with z along the axis of Vzz. These counts move charge from anions to cations, so they compare only between sites with like neighbours, and to about 0.03 electron. A positive imbalance makes Vzz more positive, but uneven p orbitals, which aren't counted, often outweigh it.", "The gradient at Pt1 and Pt2 is what is left of large parts that cancel.", "At Si1 and Si2, a coarser mesh of k-points may change the gradient by up to a quarter, or by 0.04 × 10²¹ V/m² where it is small.", "We haven't compared a gradient at Pt1 and Pt2 with measurement, so the known error doesn't cover it.", "Where the asymmetry is near 1, Vzz's sign and axis say little."]}, "run_times": {"this_property": ["r²SCAN single point with electric field gradients (10 atoms, 2,880 k-points): 96 s on 4 vCPUs (Intel Xeon).", "r²SCAN single point with electric field gradients on a coarser k-mesh as a check (10 atoms, 1,344 k-points): 31 s on 4 vCPUs (Intel Xeon).", "r²SCAN single point (10 atoms, 600 k-points): 31 s on 4 vCPUs (AMD EPYC).", "Together these used 11 vCPU-minutes."]}}